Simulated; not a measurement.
{"formula": "Co3Ti(PO4)4", "space_group": "Pm", "property": "altermagnetism and spin splitting", "method": {"name": "r²SCAN+U (U = 2.3 eV on Co and 1.4 eV on Ti)", "program": "dft", "known_error": "Its classing of a given order agreed with a second analysis for all 137 antiferromagnets in our tests, so it is as sure as the calculated order and structure."}, "notes": ["These values belong to the calculated collinear order, which may well not be the real one, and another order would have others.", "The remaining notes are on the crystal's structure and ground state.", "In our tests on oxides, the gap in r²SCAN with a U missed measured ones by 0.5 eV on average, and was about as often too wide as too narrow.", "r²SCAN+U can choose the wrong magnetic order, or give one to a crystal that really has none."], "caution": "The crystal's structure or ground state is in some doubt; see the notes after the results.", "values": {"is_altermagnet": false, "largest_spin_moment_within_a_sphere_μB": 3.03}, "structure": {"cell": {"a": 4.798, "b": 5.805, "c": 9.795, "beta": 91.22}, "sites": [["Co", "1a", 0, 0, 0], ["Co", "1a", 0.4038, 0, 0.4971], ["Co", "1b", 0.5221, 0.5, 0.0486], ["Ti", "1b", 0.9136, 0.5, 0.5501], ["P", "1a", 0.5546, 0, 0.1781], ["P", "1a", 0.8836, 0, 0.6831], ["P", "1b", 0.0693, 0.5, 0.8716], ["P", "1b", 0.3316, 0.5, 0.3665], ["O", "1a", 0.1921, 0, 0.6672], ["O", "1a", 0.2395, 0, 0.1509], ["O", "1a", 0.6189, 0, 0.3279], ["O", "1a", 0.8075, 0, 0.8348], ["O", "1b", 0.1216, 0.5, 0.7163], ["O", "1b", 0.2897, 0.5, 0.2143], ["O", "1b", 0.6406, 0.5, 0.4069], ["O", "1b", 0.7571, 0.5, 0.8896], ["O", "2c", 0.1791, 0.299, 0.4408], ["O", "2c", 0.2217, 0.2943, 0.9415], ["O", "2c", 0.6986, 0.207, 0.1031], ["O", "2c", 0.7378, 0.2098, 0.6097]], "relaxed_in": "r²SCAN+U (U = 2.3 eV on Co and 1.4 eV on Ti)", "starting_structure": "a calculated one from the Alexandria database"}, "ground_state": {"method": "r²SCAN+U", "program": "dft", "energy_above_hull_meV_per_atom": 47, "magnetic_order": "antiferromagnetic", "kind_of_order_is_decided_in_this_method": false}, "notes_on_the_results": {"notes": ["In the calculated order, spins are opposed in all of the Co1–Co3 pairs at 3.74 Å and in all at 3.86 Å. An element's sites are numbered as they come in the structure. The real crystal's pattern can be another.", "It isn't an altermagnet, since a translation takes one spin's atoms to the other's, which makes the two spins' bands the same at every k-point. None of the orders that were searched is one.", "The remaining notes are on the crystal's structure and ground state.", "Against the structure on which the magnetic orders were first compared, the lowest one's relaxation strains the crystal by up to 1.2% and shifts atoms by up to 0.08 Å."]}}